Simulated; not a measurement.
{"molecule": "SiF3(dmp)", "what": "The cross section and rate for the ionisation of (3-dimethylaminopropyl)trifluorosilane by electrons, with its polarisability, in the gas", "formula": "C5H12F3NSi", "ligands": {"dmp": "3-dimethylaminopropyl"}, "about": "Each species is calculated as one molecule in vacuum, in its lowest form found. Molecules are chosen to fill series, and some have never been made.", "series": ["The ions of Si(dmp)X3, in the gas", "The ions of SiF3X, in the gas"], "method": {"structure": "The lowest form found of the neutral, a singlet, from starts that the learned potential OrbMol-v2 proposed. It was relaxed in ωB97X-D3(BJ), in PySCF.", "cross_section": "The binary-encounter-Bethe (BEB) model of Kim and Rudd (Phys. Rev. A 50, 3954), a formula with no fitted constant, on the binding and kinetic energies of Hartree–Fock orbitals from PySCF 2.15.1. Those are in def2-TZVP. The level with the largest share (97%) of the orbital that ωB97X-D3(BJ)'s ion lacks is moved to ωB97M-V's vertical ionisation energy, as is any that lies above that, and the others keep Hartree–Fock's energies, which are often too deep. The rates depend strongly on those levels, so they're rougher than the peak. It's the total over all the ions that a collision gives, but leaves out excitation followed by autoionisation. Orbitals of like energies are listed together. Atoms beyond Ne have that basis uncontracted, and SBKJC core potentials, after Huo and Kim (Chem. Phys. Lett. 319, 576). Ionisation from those cores is left out.", "on_G₀W₀'s_levels": "The same sum, on ωB97X-D3(BJ)'s orbitals in that basis, with their binding energies from PySCF's G₀W₀ (density-fitted, by analytic continuation), and with no level moved. Each estimates a band of the photoelectron spectrum, without spin–orbit coupling, though beyond about 20 eV a real band often breaks up into satellites. Levels that DFT puts deeper than 40 eV only keep DFT's energies, and are marked so. A level's make-up is Löwdin's, in the free atoms' orbitals.", "dipole_and_polarisability": "ωB97M-V without its VV10 term, in PySCF, with all electrons in x2c-TZVPPall and diffuse functions. The polarisability is the electronic part alone, from the dipole in small static fields."}, "checks_against_measurements": ["On 13 measured peak cross sections of main-group molecules (etchants, CO2 and halides of Si, Ga, Ge and Sn), BEB on Hartree–Fock's levels is off by a mean of 1.54 Å² (20.6%), and it misses the limits that were set beforehand (20% in values, 50% in their differences, and 85% of those with the right sign). Its mean signed error is -9.8%, and its largest is 3.71 Å². Its differences between related molecules are 38% off, and 10 of the 11 that are clearly not zero have the right sign. On those 13, BEB on G₀W₀'s levels is off by 22.7%, and misses the limits too. On 7 more (alcohols, oxides of nitrogen and C2H2), which are too few to judge, the two are off by 12.5% and 20.6%, or 16.1% and 19.5% with a rough value for SiMe4.", "The rates, and the cross sections away from the peak, aren't checked.", "On 240 measured photoelectron bands up to 20 eV, of 50 small closed-shell molecules with no metal (matched in order), G₀W₀ is off by a mean of 0.24 eV (1.6%) and at most 1.0 eV, which passes the limit of 3% that was set beforehand. On 58 measured first bands of closed shells, many with heavy atoms, G₀W₀ is off by a mean of 0.15 eV (1.3%) and at most 0.5 eV, which passes the limit of 3% that was set beforehand. Radicals' aren't checked.", "On 16 measured polarisabilities (of hydrides, halides, three metallocenes and OsO4), ωB97M-V is off by a mean of 0.31 Å³ (3.6%), which passes the limit of 6% that was set beforehand, as do its trends. It had no case like this one, so this counts as unchecked."], "vertical_ionisation_energy_eV": {"ωB97M-V": 9.9, "PBE0-D3(BJ)": 9.64, "r²SCAN-D4": 9.41, "B2GP-PLYP-D3(BJ)": 9.93}, "Hartree–Fock_orbitals_[binding_eV,kinetic_eV,electrons]": [[11.3, 43.1, 2, "moved to the ionisation energy"], [12.8, 38.9, 2], [13.2, 31.4, 2], [13.8, 38.6, 2], [14.4, 35.8, 4], [14.8, 30.6, 2], [15.5, 39.7, 2], [15.9, 51.0, 2], [16.1, 59.2, 2], [16.2, 78.7, 2], [16.6, 48.5, 2], [17.2, 75.9, 2], [17.3, 50.8, 2], [17.6, 67.0, 4], [18.1, 57.8, 2], [18.3, 66.5, 2], [18.6, 37.2, 2], [19.2, 72.7, 2], [19.6, 46.9, 2], [20.9, 64.1, 2], [21.8, 36.3, 2], [23.9, 36.8, 2], [25.9, 36.9, 2], [26.7, 36.7, 2], [29.1, 36.2, 2], [34.7, 45.9, 2], [41.6, 104.6, 2], [42.9, 101.3, 4], [306.3, 435.9, 10], [424.7, 601.9, 2], [714.5, 1013.3, 6]], "BEB_cross_section_Å²": {"10 eV": 0.0107, "12 eV": 0.241, "15 eV": 0.968, "20 eV": 4.05, "30 eV": 10.3, "50 eV": 16.4, "70 eV": 18.4, "100 eV": 18.8, "200 eV": 15.9, "500 eV": 9.78, "1000 eV": 6.05}, "its_peak": {"eV": 90, "Å²": 18.9}, "BEB_rate_coefficient_for_Maxwellian_electrons_m³_per_s": {"kT = 2 eV": {"value": 1.8e-16, "with_the_methods'_highest_and_lowest_ionisation_energies": [1.7e-16, 2.2e-16]}, "kT = 3 eV": {"value": 1.8e-15, "with_the_methods'_highest_and_lowest_ionisation_energies": [1.8e-15, 2e-15]}, "kT = 5 eV": {"value": 1.5e-14, "with_the_methods'_highest_and_lowest_ionisation_energies": [1.5e-14, 1.6e-14]}, "kT = 10 eV": {"value": 9.9e-14, "with_the_methods'_highest_and_lowest_ionisation_energies": [9.9e-14, 1e-13]}}, "on_G₀W₀'s_levels": {"G₀W₀_levels_[binding_eV,kinetic_eV,electrons,make-up]": [[10.3, 47.1, 2, "43% N 2p, 26% C 2p"], [11.8, 45.2, 2, "46% C 2p"], [12.5, 35.3, 2, "48% C 2p, 42% H 1s"], [12.8, 48.6, 2, "59% C 2p, 23% F 2p"], [13.5, 42.5, 2, "50% C 2p, 21% H 1s"], [13.7, 53.9, 2, "38% C 2p, 35% F 2p"], [13.7, 84.5, 2, "89% F 2p"], [13.9, 56.8, 2, "42% F 2p, 33% C 2p"], [14.0, 35.0, 2, "53% C 2p, 35% H 1s"], [14.7, 68.2, 4, "68% F 2p"], [15.0, 64.3, 2, "63% F 2p, 20% C 2p"], [15.1, 33.2, 2, "58% C 2p, 27% H 1s"], [15.4, 60.4, 2, "61% F 2p, 25% C 2p"], [15.8, 67.0, 2, "72% F 2p"], [16.0, 60.1, 2, "59% F 2p, 22% C 2p"], [16.2, 48.4, 2, "39% F 2p, 37% C 2p"], [16.6, 45.3, 2, "38% C 2p, 27% F 2p"], [16.9, 62.0, 2, "59% F 2p"], [17.3, 30.9, 2, "52% C 2p, 21% H 1s"], [17.8, 42.1, 2, "34% C 2p, 30% F 2p"], [18.7, 54.8, 2, "49% F 2p"], [19.6, 36.8, 2, "31% H 1s, 28% C 2p"], [21.3, 37.3, 2, "30% C 2s, 27% H 1s"], [22.9, 38.0, 2, "47% C 2s, 25% H 1s"], [23.7, 37.8, 2, "46% C 2s, 30% H 1s"], [25.3, 37.1, 2, "57% C 2s, 20% H 1s"], [29.6, 46.8, 2, "42% N 2s, 26% C 2s"], [35.7, 105.4, 2, "89% F 2s"], [36.7, 101.1, 4, "85% F 2s"], [280.3, 435.5, 10, "99% C 1s", "DFT's"], [393.6, 601.4, 2, "100% N 1s", "DFT's"], [672.7, 1012.8, 6, "100% F 1s", "DFT's"]], "BEB_cross_section_Å²": {"12 eV": 0.186, "15 eV": 1.31, "20 eV": 5.37, "30 eV": 12.5, "50 eV": 19.1, "70 eV": 21.2, "100 eV": 21.4, "200 eV": 17.9, "500 eV": 10.9, "1000 eV": 6.75}, "its_peak": {"eV": 87, "Å²": 21.5}, "BEB_rate_coefficient_for_Maxwellian_electrons_m³_per_s": {"kT = 2 eV": 2.1e-16, "kT = 3 eV": 2.3e-15, "kT = 5 eV": 1.9e-14, "kT = 10 eV": 1.2e-13}, "agreement": "Its first level, at 10.26 eV, is 4% above ωB97M-V's vertical ionisation energy. Its peak is 14% above that on Hartree–Fock's levels, and its rate at kT = 3 eV is 26% above theirs."}, "in_ωB97M-V": {"dipole_moment_D": 5.59, "mean_polarisability_Å³": 13.5}, "atoms_in_ωB97X-D3(BJ)_Å": "Si 0.000 0.000 0.000; F 0.436 1.548 -0.240; F 0.648 -0.621 -1.335; F 0.893 -0.226 1.320; C -1.852 0.268 -0.037; C -2.714 -1.002 -0.041; C -1.839 -2.208 -0.378; N -0.593 -2.113 0.400; C -0.853 -2.293 1.837; C 0.399 -3.101 -0.044; H -2.002 0.855 -0.958; H -2.118 0.955 0.782; H -3.533 -0.936 -0.774; H -3.196 -1.153 0.937; H -2.352 -3.168 -0.186; H -1.555 -2.181 -1.442; H -1.443 -1.456 2.231; H -1.398 -3.237 2.021; H 0.102 -2.312 2.377; H 0.554 -3.008 -1.126; H 1.353 -2.908 0.465; H 0.065 -4.128 0.191", "run_times": ["ωB97X-D3(BJ) relaxations of a neutral species, with its vibrations, and its single points in four functionals and with spin–orbit coupling, and its ions at that structure, its Hartree–Fock orbitals and its dipole in small fields, in PySCF (22 atoms): 1,146 s on 8 vCPUs (AMD EPYC).", "ωB97X-D3(BJ) single points of a neutral and its cation, with the neutral's Hartree–Fock orbitals and G0W0 levels, in PySCF (22 atoms): 281 s on 8 vCPUs (AMD EPYC)."]}